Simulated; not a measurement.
{"kind": "the pinning of a ferroelectric domain wall by a point defect", "material": "HfO₂", "phase": "the polar orthorhombic phase (Pca2₁), with its long axis a, its polar and spacer layers of oxygen stacked along b, and its polar axis c. Its non-polar parent is taken as the cubic fluorite", "condition": "on its own relaxed lattice", "wall": "180° wall on (010), with the tetragonal pattern reversed and the polar layers in register, which is locally Pbca", "domains": "B is A under the operation (a,b,−c) about a cation's site of the cubic fluorite. The tetragonal pattern is the oxygen columns' alternating shift along a.", "route": "As the wall moves, each oxygen stays within its own tetrahedron of cations. A layer at the wall can shear into the monoclinic phase, which may be lower, and isn't counted as a form of this wall.", "defect": "Y in place of Hf paired with a vacancy of O, with a charge of +1", "site": "at (0, 0, 0) and (0.25, −0.25, 0.25) of the non-polar parent's cell. The oxygen's site has 3 cation neighbours in A and 3 in B", "method": "Plane-wave PAW DFT at 0 K, with no applied field and no zero-point energy, in our DFT code, whose builds are named with the runs below. The main method is r²SCAN+rVV10, on whose forces the structures were relaxed. The periodic cell has 168 sites and two walls, and is 35 Å long. Its vectors are held at the clean cell's, midway through a step. The defect repeats every 7.3 Å along the wall, one to 53 Å², and every energy is for that area. A uniform background balances its charge, with no correction. Its images make a charged sheet, whose field can attract a wall that is more polarisable than a domain. One wall was put at 4 places, 5.0 Å apart. At each, the defect began on its own site, wherever the switching had carried that, and its diffusion wasn't searched. Deep in a domain the defect lies 11.9 Å or more from either wall. Each time DFT relaxed it, the learned potential PET-MAD then relaxed 11 shaken copies, and DFT tried the lowest other forms that it found, and those from the wall's other places, if any. PET-MAD also relaxed up to 22 starts each time with one nearby oxygen moved by about 1 Å. DFT tried up to three low forms from those, and any like forms from the other places, short of a hop, which lowered none of the structures. Switching carries one part of the defect along, and a wall that leaves it behind wasn't calculated. A wall's stated distance leaves out any slide or lean of under a fifth of a step. At its lowest place, the host's moves and any empty site count from a clean cell whose wall lies only about there, which can shift them by 0.1 Å or more. A climbing elastic band joins each place to the next. It began on the clean wall's path, and on another too where PET-MAD found a lower one from other orders of the moving rows. The values in r²SCAN, PBEsol, LDA and HSE06 are single points on the main method's structures, stretched to each one's own lattice, which tend to agree better than separate relaxations would. Our DFT code's energies are on a shifted 2×2×1 k-mesh, at a cutoff of 540 eV (510 in HSE06). Its search for lower electronic states was on for each of those points, which were closed shells, without spin.", "numerical_checks": "For 55 cases in AlN, GaN and ZnO, a cell of 1.5 or 2 times the area, with longer columns, changed 54 bindings by 0.012 eV on average (7% of their mean size, and 0.15 eV at most, though some under 0.04 eV rose by half or more), and one by 0.22 eV, or 46% (GaN's N vacancy with a charge of +3, which took another form in the wider cell). But the barrier through the defect, less the clean wall's, fell in 46 of the 47 that have one, on average by about 100% of its mean size, and in nine enough to change its sign. For three defects in PbTiO₃, at 2.25 times the area, those two changes were 27% and 87%. For six at HfO₂'s Pbca wall, at twice the area, they were 7% and 104%, and for a charged vacancy the second changed sign. At another of HfO₂'s (010) walls three bindings fell by 8 to 38%, most for a charged vacancy that had held the wall partway through a step. So barriers, and such bindings, hold only for the cell that is named. Other walls of fluorites, and the niobates, hadn't been compared so. In 16 cases VASP's bindings on the same structures differed by 4% on average. Three times as many shaken copies changed none of 15 defects in AlN, HfO₂ and PbTiO₃ by over 1 meV, but shakes can miss a lower form altogether. Only fluorites can have had such starts, and the method says if they did. ", "series": ["The 180° wall on (010), with the tetragonal pattern reversed and the polar layers in register, which is locally Pbca, moving so that each oxygen stays within its own tetrahedron of cations, in HfO₂, on its own relaxed lattice, with a defect at (0, 0, 0) and (0.25, −0.25, 0.25) of the non-polar parent's cell, in a supercell of 168 sites, changing the defect", "The 180° wall on (010), with the tetragonal pattern reversed and the polar layers in register, which is locally Pbca, moving so that each oxygen stays within its own tetrahedron of cations, with Y in place of a cation paired with a vacancy of O, with a charge of +1, at (0, 0, 0) and (0.25, −0.25, 0.25) of the non-polar parent's cell, in a supercell of 168 sites, changing the crystal"], "lab_check": "No measured wall energy, barrier or binding energy was found for HfO₂ or ZrO₂, so these values are unchecked. Of the first twelve 180° walls calculated in Hf₀.₅Zr₀.₅O₂, the main method's lowest is the one that is locally Pbca, which is the one that has been imaged (PMC8814215). That is a weak test, since earlier calculations agree. A preprint's line scans find more La at two of HfO₂'s walls than in the domains (arXiv:2603.15041), and our mark, set beforehand, was that La paired with a vacancy binds by over 0.05 eV at more than half of the walls. It does so at four of the six that were calculated, one of them by only 0.07 eV, and the other two give no binding, since the vacancy hops. That too is weak, as it tests only a sign, and our rule for telling a hop was settled after those runs.", "doubts": ["Some of these results are doubtful; see the notes after them."], "frame": "The wall lies in the xy plane, with the domain A above it and B below, and a step moves it upwards, so that B grows. From the non-polar parent, A's cations are shifted against its anions towards +x, and B's towards −x, and at a 90° wall both towards +z as well. A row is a line of atoms along x.", "meanings": "The binding energy is how far the lowest of the wall's places lies below the defect deep in the domain that it prefers. It's about zero or negative for a defect that repels the wall. It's counted from the named site, and another may be far lower even in a domain. The highest climb is the largest rise from any place to a later one as the wall passes, where steps beyond those calculated are taken to have the clean barrier.", "binding_energy_eV": {"r²SCAN+rVV10": -0.031, "r²SCAN": -0.031, "PBEsol": -0.028, "LDA": -0.029, "HSE06": -0.03}, "energy_deep_in_B_less_that_deep_in_A_eV": {"r²SCAN+rVV10": -0.236, "r²SCAN": -0.235, "PBEsol": -0.196, "LDA": -0.205, "HSE06": -0.244}, "clean_wall's_barrier_eV": {"r²SCAN+rVV10": 2.124, "r²SCAN": 2.063, "PBEsol": 1.937, "LDA": 1.975, "HSE06": 1.934}, "barrier_of_the_step_through_the_defect_upwards_and_downwards_eV": {"r²SCAN+rVV10": [0.506, 0.53], "r²SCAN": [0.516, 0.547], "PBEsol": [0.482, 0.483], "LDA": [0.448, 0.45], "HSE06": [0.461, 0.51]}, "highest_climb_to_pass_the_defect_upwards_and_downwards_eV": {"r²SCAN+rVV10": [2.193, 2.423], "r²SCAN": [2.106, 2.332], "PBEsol": [1.989, 2.178], "LDA": [2.064, 2.264], "HSE06": [1.992, 2.227]}, "agreement": "The methods agree on the sign of the defect's binding energy to the wall, and span 10% of the largest value. The methods agree on the sign of the barrier of the step through the defect, as the mean of its two directions, less the clean wall's, and span 10% of the largest value. The methods agree on the sign of the highest climb to pass the defect, in the harder direction, less the clean wall's barrier, and span 19% of the largest value.", "as_the_wall_passes": {"states": ["defect deep in A", "wall 8.2 Å below the pair's middle", "top of band 1", "wall 3.1 Å below the pair's middle", "top of band 2", "wall 1.9 Å above the pair's middle", "top of band 3", "wall 6.9 Å above the pair's middle", "defect deep in B"], "energies_eV": {"r²SCAN+rVV10": [0.0, -0.007, 2.186, -0.026, 0.479, -0.05, 1.573, -0.206, -0.236], "r²SCAN": [0.0, -0.008, 2.098, -0.03, 0.486, -0.061, 1.612, -0.204, -0.235], "PBEsol": [0.0, -0.007, 1.982, -0.029, 0.453, -0.031, 1.475, -0.168, -0.196], "LDA": [0.0, -0.006, 2.059, -0.026, 0.421, -0.029, 1.373, -0.176, -0.205], "HSE06": [0.0, -0.008, 1.984, -0.024, 0.436, -0.073, 1.447, -0.213, -0.244]}}, "in_r²SCAN+rVV10": {"clean_wall_energy_mJ_per_m2": -39, "single_domain": {"lattice_Å": {"a": 5.231, "b": 5.018, "c": 5.043}, "change_of_polarisation_as_the_wall_passes_by_Berry_phases_µC_per_cm2": 108.0}, "deep_in_A": {"Y in place of Hf": {"distances_to_the_nearest_counter_ions_Å": [2.11, 2.13, 2.22, 2.24, 2.28, 2.32, 3.02, 3.41], "Bader_charge": 2.22}, "a vacancy of O": {"distances_of_the_nearest_counter_ions_from_the_empty_site_Å": [2.28, 2.32, 2.35, 3.24]}, "from_the_first_part_to_the_second_Å": [0.74, 1.91, -1.0], "furthest_move_of_a_host_atom": "Hf, by 0.28 Å"}, "deep_in_B": {"Y in place of Hf": {"distances_to_the_nearest_counter_ions_Å": [2.17, 2.2, 2.21, 2.25, 2.26, 2.27, 2.73, 3.53], "Bader_charge": 2.24}, "a vacancy of O": {"distances_of_the_nearest_counter_ions_from_the_empty_site_Å": [2.16, 2.26, 2.39, 3.27]}, "from_the_first_part_to_the_second_Å": [1.84, 0.58, -0.96], "furthest_move_of_a_host_atom": "O, by 0.50 Å"}, "at_the_lowest_of_the_wall's_places": {"Y in place of Hf": {"distances_to_the_nearest_counter_ions_Å": [2.16, 2.2, 2.21, 2.25, 2.26, 2.27, 2.75, 3.49], "Bader_charge": 2.24}, "a vacancy of O": {"distances_of_the_nearest_counter_ions_from_the_empty_site_Å": [2.17, 2.26, 2.39, 3.27]}, "from_the_first_part_to_the_second_Å": [1.85, 0.58, -0.96], "furthest_move_of_a_host_atom": "O, by 0.50 Å"}}, "from_the_last_filled_level_to_the_first_empty_one_on_the_k-mesh_deep_in_A_deep_in_B_and_at_the_lowest_place_eV": {"about": "The charged sheet bends the bands across this cell, which can narrow these by 1 eV or more, and in a squat cell its images can widen them. So they're neither the crystal's gap nor a lone defect's level.", "r²SCAN+rVV10": [3.48, 3.88, 3.85], "HSE06": [4.55, 4.92, 4.89], "with_the_walls_and_no_defect": {"r²SCAN+rVV10": 5.1, "HSE06": 6.25}}, "structure_in_r²SCAN+rVV10": {"about": "The atoms within 3.9 Å of the first-named part of the defect at the lowest of the wall's places, in Å from it.", "atoms": ["Y 0.000 0.000 0.000", "O -0.997 -1.011 -1.634", "O 1.400 -1.304 1.093", "O -1.181 -1.492 1.120", "O -0.849 1.776 -1.093", "O 1.373 1.386 1.146", "O -1.254 1.227 1.447", "O 1.611 -1.640 -1.508", "Hf -2.493 2.391 0.058", "Hf -2.455 -0.197 2.425", "O -0.609 -0.736 3.355", "Hf 0.114 -2.520 2.450", "Hf 2.630 -0.242 2.387", "Hf -2.393 -2.663 0.089", "Hf 0.088 2.704 2.361", "O -3.356 0.743 -1.084", "Hf 2.650 2.568 0.089", "Hf -0.053 -2.571 -2.687", "Hf -2.592 -0.307 -2.682", "Hf -0.033 2.625 -2.683", "Hf 2.551 -2.840 0.058", "O -0.977 -3.584 -1.109", "O 1.659 3.129 -1.603", "Hf 2.615 -0.377 -2.861"]}, "notes_on_the_results": {"doubts": ["Band 3 has more humps than its images resolve, so a lower form or path may have been missed."]}, "run_times": ["r²SCAN+rVV10 relaxation of the unit cell in our DFT code, with starts or steps proposed by the learned potential PET-MAD, and its Berry phases (12 atoms): 73 s on 8 vCPUs (AMD EPYC).", "r²SCAN+rVV10 relaxations and elastic bands of a clean wall in our DFT code, with starts or steps proposed by the learned potential PET-MAD and a rough term for long-range fields (84 atoms): 2,185 s on 16 vCPUs (AMD EPYC).", "r²SCAN+rVV10 single points in our DFT code, with a search for lower electronic states, 3 runs (84 to 168 atoms): 265 to 1,897 s each on 16 vCPUs (AMD EPYC).", "r²SCAN+rVV10 relaxations and elastic bands of the clean wall in the defect's cell, in our DFT code, with starts or steps proposed by the learned potential PET-MAD (168 atoms): 2,914 s on 16 vCPUs (AMD EPYC).", "r²SCAN+rVV10 relaxations of the defect with the wall at one place, in our DFT code, with starts or steps proposed by the learned potential PET-MAD, 6 runs (167 atoms): 363 to 687 s each on 16 vCPUs (AMD EPYC, AMD EPYC 9755, AMD EPYC 9R45, Intel Xeon, Intel Xeon 6975P-C).", "r²SCAN+rVV10 relaxations in our DFT code, where the defect's forms at the wall's places differed, from each other's: 18 s on 16 vCPUs (Intel Xeon).", "a search by the learned potential PET-MAD for forms of the defect with one anion moved far, and r²SCAN+rVV10 relaxations in our DFT code of any low ones, 6 runs (167 atoms): 216 to 519 s each on 16 vCPUs (AMD EPYC, Intel Xeon, Intel Xeon 6975P-C).", "r²SCAN+rVV10 elastic bands of one step of the wall, in our DFT code, with starts or steps proposed by the learned potential PET-MAD, 3 runs (167 atoms): 3,061 to 3,567 s each on 16 vCPUs (Intel Xeon, Intel Xeon 6975P-C).", "r²SCAN relaxation of the unit cell in our DFT code, with starts or steps proposed by the learned potential PET-MAD, and its Berry phases (12 atoms): 61 s on 8 vCPUs (AMD EPYC).", "r²SCAN single points in our DFT code, with a search for lower electronic states, 2 runs (167 to 168 atoms): 803 to 2,218 s each on 16 vCPUs (Intel Xeon).", "PBEsol relaxation of the unit cell in our DFT code, with starts or steps proposed by the learned potential PET-MAD, and its Berry phases (12 atoms): 63 s on 8 vCPUs (AMD EPYC).", "PBEsol single points in our DFT code, with a search for lower electronic states, 2 runs (167 to 168 atoms): 190 to 776 s each on 16 vCPUs (AMD EPYC 9755, Intel Xeon).", "LDA relaxation of the unit cell in our DFT code, with starts or steps proposed by the learned potential PET-MAD, and its Berry phases (12 atoms): 55 s on 8 vCPUs (AMD EPYC).", "LDA single points in our DFT code, with a search for lower electronic states, 2 runs (167 to 168 atoms): 209 to 462 s each on 16 vCPUs (AMD EPYC).", "HSE06 relaxation of the unit cell in our DFT code, with starts or steps proposed by the learned potential PET-MAD (12 atoms): 63 s on 8 vCPUs (AMD EPYC).", "HSE06 single points in our DFT code, with a search for lower electronic states, 2 runs (167 to 168 atoms): 111 to 197 s each on one H100."]}